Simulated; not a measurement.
{"series": "Core levels after a step on α-cristobalite SiO₂(101) with 4.9 single silanols per nm²: MCl₃ binds at O–H and loses Cl as HCl", "what_changes": "the central atom M", "about": "These values are gathered from the members' own records, and the series may have further members that aren't given here. A pair of members is compared in the methods that have both. The methods disagree on it if two put it in opposite orders, each by more than any stated margin, and it's otherwise too close to tell if one is within that margin. Signs are counted likewise. A percentage is null where the mean size is within the margin. Agreement between methods doesn't show that they're right.", "quantities": [{"quantity": "Cl 2p3/2 binding energy from the clean face's vacuum level, in eV", "methods_and_checks": ["Plane-wave PAW DFT in VASP 6.6.1, as the difference of total energies with and without a core hole, corrected on a surface for the hole's periodic images. Each functional takes the same structure, which r²SCAN+rVV10 in our DFT code relaxed, mostly from a learned potential's proposal. Each element's binding energies are tied to one measured line, so the functionals' agreement on their size shows little, and it's their changes between members that test them. The runs have a frozen core, and on our test molecules r²SCAN's 2p shifts of Al, Si, P and S were on average 6 to 7% larger than all-electron PySCF's, by up to 0.6 eV, and some metals' were off by as large a share or more. A small shift whose initial- and final-state parts nearly cancel can be off by a larger one. A member with unlike atoms of an element gives the sort that its note names. Unless the quantity names an element, that atom can be of another element from one member to the next, as the one that binds comes first. Outside metals each face has its own zero, its vacuum level, so a change of binding energy between faces includes that of their potentials, and spectra wouldn't show it as it stands. Members can differ in their site and coverage, and their own records have the known errors."], "members": [{"member": "Al (monomer)", "note": "2p3/2 of Cl in AlCl2, bonded to Al; its sort is unchecked against measurements", "r²SCAN": 205.12, "HSE06": 205.12, "PBEsol": 205.14}, {"member": "B", "note": "2p3/2 of Cl in BCl2, bonded to B; its own record has a doubt; its sort is unchecked against measurements", "r²SCAN": 205.93, "HSE06": 205.94, "PBEsol": 205.88}, {"member": "Sb", "note": "2p3/2 of Cl in Cl2Sb, bonded to Sb; its own record has a doubt; its sort is unchecked against measurements. Its energy was slow to settle, probably as electrons drifted into a level that the hole pulls down, so every functional's value may include some or all of that transfer.", "r²SCAN": 204.58, "HSE06": 204.59, "PBEsol": 204.6}], "agreement": {"margin": 0.1, "all methods": {"on_each_member's_sign": {"agree": 3, "disagree": 0}, "on_each_pair's_order": {"agree": 3, "disagree": 0}}, "HSE06 against r²SCAN": {"on_each_member's_sign": {"agree": 3, "disagree": 0}, "on_each_pair's_order": {"agree": 3, "disagree": 0}, "mean_difference": 0.00667, "mean_absolute_difference_as_percent_of_the_mean_size": 0.0, "mean_absolute_difference_in_changes_between_members_as_percent_of_their_mean_size": 0.7}, "PBEsol against r²SCAN": {"on_each_member's_sign": {"agree": 3, "disagree": 0}, "on_each_pair's_order": {"agree": 3, "disagree": 0}, "mean_difference": -0.00333, "mean_absolute_difference_as_percent_of_the_mean_size": 0.0, "mean_absolute_difference_in_changes_between_members_as_percent_of_their_mean_size": 5.2}}}, {"quantity": "shift from the substrate's own line, of a surface atom that the species has changed, in eV", "methods_and_checks": ["Plane-wave PAW DFT in VASP 6.6.1, as the difference of total energies with and without a core hole, corrected on a surface for the hole's periodic images. Each functional takes the same structure, which r²SCAN+rVV10 in our DFT code relaxed, mostly from a learned potential's proposal. Each element's binding energies are tied to one measured line, so the functionals' agreement on their size shows little, and it's their changes between members that test them. The runs have a frozen core, and on our test molecules r²SCAN's 2p shifts of Al, Si, P and S were on average 6 to 7% larger than all-electron PySCF's, by up to 0.6 eV, and some metals' were off by as large a share or more. A small shift whose initial- and final-state parts nearly cancel can be off by a larger one. A member with unlike atoms of an element gives the sort that its note names. Unless the quantity names an element, that atom can be of another element from one member to the next, as the one that binds comes first. Outside metals each face has its own zero, its vacuum level, so a change of binding energy between faces includes that of their potentials, and spectra wouldn't show it as it stands. Members can differ in their site and coverage, and their own records have the known errors."], "members": [{"member": "Al (monomer)", "note": "1s of surface O bonded to Si, and to Al of the species; its sort is unchecked against measurements", "r²SCAN": -0.85, "HSE06": -0.87, "PBEsol": -0.81}, {"member": "B", "note": "1s of surface O bonded to Si, and to B of the species; its own record has a doubt; its sort is unchecked against measurements", "r²SCAN": 0.7, "HSE06": 0.7, "PBEsol": 0.7}, {"member": "Sb", "note": "1s of surface O bonded to Si, and to Sb of the species; its own record has a doubt; its sort is unchecked against measurements. Its energy was slow to settle, probably as electrons drifted into a level that the hole pulls down, so every functional's value may include some or all of that transfer.", "HSE06": -0.93, "PBEsol": -0.85}]}]}